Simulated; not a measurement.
{"material": "amorphous Si₅₅Mg₄₅ oxide", "nominal_atomic_percent": {"Mg": 17.65, "O": 60.78, "Si": 21.57}, "how_its_cells_were_made": "The learned potential PET-MAD-S 1.6 cooled 6 melts of about 102 atoms (starting temperature 3500 to 4200 K) at 78 to 93 K/ps, with its pressure corrected to DFT's, to 45% of their starting temperature, and then to 300 K in a few ps. VASP, in r²SCAN+rVV10 without spin, then relaxed each glass's atoms and volume at 0 K. Springs kept the hot anions from pairing. So fast a quench leaves more disorder than a real glass has, and the composition may really crystallise or unmix.", "cell": "Number 2 of 6. One cell's values scatter about the glass's.", "atoms_in_the_cell": {"Mg": 18, "O": 62, "Si": 22}, "structure": {"method": "A learned potential's quench, last relaxed in r²SCAN+rVV10 by our DFT code.", "cubic_cell_side_angstrom": 10.818, "positions_angstrom": {"Mg": [[1.02, 4.48, 9.85], [4.31, 2.55, 4.95], [3.66, 3.61, 7.89], [2.3, 1.06, 6.84], [7.25, 9.78, 0.86], [2.37, 7.29, 0.92], [4.89, 5.44, 5.43], [6.62, 6.63, 7.73], [10.26, 10.07, 0.26], [6.05, 2.16, 0.97], [9.4, 2.22, 0.2], [6.48, 0.48, 3.18], [9.67, 10.71, 5.13], [4.27, 9.44, 7.73], [3.82, 4.3, 10.8], [0.26, 7.96, 2.98], [4.59, 10.56, 10.64], [10.14, 4.48, 2.95]], "O": [[0.47, 3.8, 6.36], [2.03, 1.76, 2.33], [5.84, 0.29, 1.22], [7.6, 4.73, 8.96], [2.24, 10.51, 3.92], [5.8, 7.36, 1.26], [1.19, 8.75, 6.59], [10.36, 9.11, 8.6], [5.15, 3.66, 9.48], [3.1, 7.22, 5.41], [8.01, 9.99, 7.95], [4.62, 6.49, 3.56], [3.62, 8.57, 0.12], [2.01, 3.35, 0.2], [1.8, 10.51, 8.51], [7.9, 9.34, 5.46], [10.15, 5.33, 8.23], [0.11, 0.22, 6.61], [6.84, 2.45, 2.68], [3.79, 5.81, 1.18], [8.65, 9.25, 10.43], [6.19, 4.91, 2.14], [9.93, 3.89, 10.18], [4.24, 2.75, 1.2], [3.09, 7.6, 7.96], [9.65, 2.79, 2.18], [10.28, 6.27, 2.22], [1.02, 4.3, 3.84], [7.43, 2.6, 10.5], [0.15, 8.35, 0.98], [9.82, 9.05, 3.93], [5.03, 6.76, 9.56], [2.23, 7.66, 2.91], [4.34, 9.02, 3.99], [2.77, 0.87, 10.73], [5.99, 9.14, 10.18], [8.11, 4.54, 3.92], [9.57, 5.76, 5.64], [3.44, 10.33, 6.18], [0.17, 0.96, 10.21], [4.33, 2.07, 6.85], [8.25, 7.41, 8.36], [2.87, 5.11, 9.08], [3.1, 4.14, 5.69], [8.01, 7.12, 3.96], [4.73, 5.56, 7.37], [7.31, 9.42, 2.84], [5.58, 3.88, 4.48], [6.2, 0.23, 6.46], [5.87, 8.5, 7.1], [4.67, 0.81, 4.13], [9.21, 6.35, 10.58], [1.01, 6.17, 0.02], [6.87, 5.86, 5.94], [10.77, 0.87, 3.63], [8.38, 0.91, 4.0], [2.04, 2.24, 8.47], [4.81, 0.3, 8.7], [6.7, 2.29, 7.98], [1.96, 2.04, 4.98], [9.14, 0.45, 1.41], [1.16, 6.18, 6.7]], "Si": [[1.62, 3.73, 5.17], [0.54, 9.86, 7.6], [6.72, 3.32, 9.25], [8.72, 8.83, 8.88], [10.49, 6.78, 0.69], [5.53, 1.22, 7.57], [9.12, 5.12, 9.51], [6.69, 3.87, 3.33], [1.62, 1.06, 9.51], [3.75, 10.4, 4.6], [2.77, 2.18, 0.97], [9.35, 1.32, 2.78], [2.09, 7.45, 6.64], [10.65, 5.25, 6.72], [8.22, 8.72, 3.94], [3.49, 7.65, 3.88], [5.12, 6.1, 2.02], [1.52, 1.1, 3.67], [3.88, 6.24, 8.53], [5.1, 7.95, 10.72], [8.09, 5.85, 4.94], [6.97, 9.63, 6.77]]}}, "density": {"method": "The volume that VASP's r²SCAN+rVV10 gave after the learned potential's quench.", "known_error": "It was 4% from the measured density (root mean square) in 45 oxide glasses and dense films.", "g_per_cm3": 2.69}, "thermal_conductivity": {"method": "Calculated by the harmonic theory of Allen and Feldman, in r²SCAN+rVV10 without spin, by our plane-wave PAW DFT code. That relaxed the cell's atoms again at its volume, to 0.003 eV/Å, and found its force constants by perturbation theory, at 500 eV and Γ. They were interpolated to 4×4×4 wavevectors, with the long-ranged forces of the Born charges. A mode's diffusivity sums its couplings to the others by the heat flux, and we gave that sum's delta function a Gaussian's standard deviation of 1.4 meV, which is four spacings of the lower half of the modes. The modes have Bose–Einstein statistics, and the structure is frozen at every temperature. Anharmonicity, the long free paths of sound waves, any electrons' heat and a film's interfaces are left out.", "known_error": "It usually reads low, and it failed its check on films. For about 55 bulk oxide glasses at room temperature, it gave a median 0.8 of the measured value, and 0.65 to 1.1 for eight in ten. About a quarter of those were measured as diffusivities, which we multiplied by our own heat capacities. For 19 oxide and nitride films the median was 0.8 too, but that range was 0.5 to 1.6, and it predicted the changes between one laboratory's films no better than assuming none. In–Zn and In–Ga–Zn oxides read 0.45 to 0.75, and no oxide of Hf or Zr could be checked. Other temperatures are nearly unchecked, and the cold values can be much lower still, as Si₃N₄'s was at 100 K.", "at_300_k_w_per_m_k": 1.07, "along_x_y_and_z_at_300_k_w_per_m_k": [1.04, 1.05, 1.12], "by_temperature_w_per_m_k": {"100 K": 0.506, "150 K": 0.733, "200 K": 0.888, "250 K": 0.995, "300 K": 1.07, "400 K": 1.17, "500 K": 1.23, "600 K": 1.27}}, "dielectric_response": {"method": "Perturbation theory in r²SCAN+rVV10 by our DFT code, on a shifted 2×2×2 mesh, with the ions' part from the harmonic modes at Γ. One soft mode can dominate that part in a cell.", "known_error": "These weren't themselves checked against measurements. In 356 oxide cells both constants were a median 2% above those of a method in VASP, whose static constant erred by about 25% against measured oxides. That one was 1.6 to 1.8 times too high for five of nine films with much La or Zr, and only 0.4 to 0.6 of the four highest measured constants, those of Nb₂O₅, SrTa₂O₆, LaLuO₃ and a bismuth borate.", "electronic_dielectric_constant": 2.48, "static_dielectric_constant": 6.51, "mean_born_charges_e": {"Mg": 2.02, "O": -1.69, "Si": 3.1}}, "run_times": ["r²SCAN+rVV10 relaxation, perturbation theory with a field and Allen–Feldman sums in our DFT code (102 atoms): 422 s on 16 vCPUs (AMD EPYC)."]}